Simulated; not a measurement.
{"material": "amorphous SiO₂/largely crystalline HfO₂ with an oxide layer of 75% Gd and 25% Th", "family": "dipole layers between amorphous silica and largely crystalline hafnia", "design": {"dopant": "Gd", "codopant": "Th", "share": 25}, "added_cations_1e14_per_cm2": {"Gd": 5.44, "Th": 1.81}, "method": "Learned potentials made this structure. NEP89 quenched the two films, and PET-MAD relaxed them, and then, with every mass set to 25 u, melted the middle of the stack at 5000 K, held it at 3200 K for 4.5 ps, cooled it to 1400 K in 9 ps and then to 100 K, and relaxed it. r²SCAN in VASP at 420 eV (PAW, Γ point, dipole correction) then relaxed it for up to 12 steps, towards 0.12 eV/Å. Atoms tagged 0 stayed where the potentials put them, and those tagged 2 moved as one body. A threshold shift is the vacuum step of a blank, which is the same stack with a layer of HfO₂, less this stack's. The learned potential is poor for open 4f shells, so it melted Y in place of Gd, and only the DFT relaxation tells the two apart. There Gd is trivalent, with its 4f electrons held in the core, so their levels are left out of the gap. Our DFT code has no PAW file of Eu, Gd or Yb with 4f in the core, so VASP calculated these cells. The undoped ones are our DFT code's.", "check_against_measurements": "This method missed its check: for six elements, differences between mean shifts were 0.32 V off, where 0.25 was allowed and predicting no change gives 0.44. That supports a large change's direction, and not its size. The other quantities are unchecked. Measured with Gd alone, in other stacks: about −0.35 V from a cap of unknown dose, though +0.11 V without the gate's silicon overlayer (Caraveo-Frescas et al., Applied Physics Letters, 2012). No measured shift was compared for Th.", "limits": "There is no silicon channel, gate metal or fixed charge, and the layer was put at the interface by hand. The potentials have no explicit long-range electrostatics. PET-MAD's energies favour large dipoles more than r²SCAN's do, so it probably exaggerates differences between layers. The slab's free faces can set its gap. The melt's height is fixed by an assumed volume for each oxide, which the added thickness mostly repeats.", "note": "This is one small glass. Its step scatters from glass to glass by 0.6 to 1.2 V, depending on the layer, so only the mean of many is a prediction. A state's shares are of its weight inside VASP's PAW spheres, and another division would give other shares.", "zero_of_the_shifts": "The blank only adds HfO₂ to HfO₂, which should shift nothing, yet its vacuum step lies 0.26 ± 0.05 V from that of the stack with no layer, for an unknown cause. So the zero of these shifts is unsure by about that much, and those from the blank were mostly more negative than the measured ones.", "threshold_shift_of_all_cells_V": {"mean": -0.355, "standard_error": 0.073, "cells": 128, "mean_from_the_stack_with_no_layer": -0.09}, "r2SCAN": {"vacuum_step_hafnia_less_silica_eV": -1.614, "slab_gap_eV": 4.272, "highest_filled_state_shares": {"Si": 0.01, "O": 0.94, "Hf": 0.0, "Gd": 0.03, "Th": 0.03}, "lowest_empty_state_shares": {"Si": 0.0, "O": 0.14, "Hf": 0.86, "Gd": 0.0, "Th": 0.0}, "threshold_shift_V": 0.763, "largest_force_left_eV_per_angstrom": 0.452, "dopants": {"Gd": {"effective_coordination_number": 5.06, "oxygen_bond_angstrom": 2.255, "share_of_its_oxygens_on_Si": 0.43, "share_of_its_oxygens_on_Hf": 0.61}, "Th": {"effective_coordination_number": 5.72, "oxygen_bond_angstrom": 2.327, "share_of_its_oxygens_on_Si": 0.43, "share_of_its_oxygens_on_Hf": 0.57}}, "Si_O_Si_bridges": 42, "oxygens_on_one_Si": 13, "O_O_bonds": 0}, "structure_from_the_learned_potentials": {"cell_angstrom": [10.5, 10.5, 30.0], "elements": "Si O Si O O O O O O Si O O O O Si Si O Si O Si O O O O Si O Si Si O O Si O O Si Si Si O O O Si O Si O O O Si Si Si Si O O O O O O O O O O O Si Si O O Si O O Si O O O O O O O Hf Hf O O Hf O O O Hf O O Hf O Hf O O Hf O Hf O O Hf Hf O O Hf O O Hf O O O O Hf Hf Hf O O O O O Hf O Hf O O O O O O O O Hf Hf O O O Hf Hf Hf O O O O O O Hf Hf O O O O O Gd O O O Th O Gd Gd Th Gd Gd O O O O Gd O", "tags": "000101000011010100011110011110011111011001010010000110010001110111100011112121111121212121212111112212112121222211122122222112111221221212221222111111111111111111111", "positions_angstrom": [[9.522, 5.212, 6.709], [1.116, 10.161, 7.92], [8.882, 2.516, 6.702], [5.225, 2.706, 13.428], [2.77, 6.05, 5.877], [8.506, 7.131, 10.349], [8.828, 3.955, 5.926], [6.67, 3.954, 9.275], [2.35, 8.626, 5.995], [1.227, 9.735, 6.33], [8.594, 10.079, 13.496], [1.954, 6.744, 12.986], [7.623, 1.512, 6.435], [2.861, 0.088, 9.653], [9.323, 7.994, 6.649], [3.317, 4.467, 9.462], [2.025, 3.406, 5.614], [4.542, 7.228, 9.16], [2.175, 1.933, 7.665], [6.39, 3.455, 12.465], [8.709, 1.326, 10.802], [1.029, 1.794, 10.016], [2.674, 2.508, 12.216], [5.944, 7.46, 8.341], [6.15, 8.318, 6.961], [7.232, 9.642, 10.794], [9.292, 8.735, 13.984], [9.79, 7.897, 9.812], [4.415, 0.061, 11.838], [8.635, 5.38, 8.077], [1.447, 2.0, 6.208], [0.411, 8.795, 13.434], [6.122, 2.396, 11.174], [6.697, 5.281, 16.129], [1.252, 7.926, 12.195], [1.474, 2.882, 11.172], [1.71, 0.561, 5.487], [4.185, 3.126, 9.676], [5.669, 6.42, 15.6], [3.375, 7.465, 6.445], [9.518, 6.581, 5.867], [9.049, 2.748, 11.541], [7.717, 8.217, 6.541], [4.245, 5.771, 9.826], [3.365, 7.484, 8.07], [2.111, 4.739, 6.591], [3.534, 2.832, 13.581], [8.258, 4.146, 9.052], [6.875, 0.624, 7.602], [3.033, 4.495, 7.886], [9.944, 7.774, 8.155], [9.295, 8.7, 15.659], [0.09, 2.912, 12.052], [5.924, 9.937, 7.054], [8.842, 2.826, 8.3], [9.792, 9.517, 10.128], [4.935, 7.755, 5.99], [0.576, 4.932, 7.089], [10.242, 9.147, 5.961], [0.579, 7.487, 10.787], [8.443, 10.38, 10.042], [5.723, 2.714, 9.637], [5.98, 1.523, 8.594], [2.309, 9.18, 11.919], [3.501, 9.7, 10.858], [8.875, 4.035, 10.547], [7.934, 2.861, 12.771], [1.67, 0.915, 8.817], [10.326, 1.927, 6.331], [8.086, 10.448, 8.447], [1.986, 4.231, 10.386], [4.326, 8.367, 10.311], [8.452, 6.392, 20.84], [8.746, 7.323, 13.469], [1.421, 4.685, 24.508], [6.351, 2.079, 15.849], [8.426, 6.13, 22.978], [3.252, 4.225, 14.271], [2.916, 1.169, 18.698], [10.196, 7.571, 20.251], [6.733, 0.907, 18.968], [1.441, 0.984, 20.86], [6.669, 2.294, 22.502], [10.166, 2.052, 20.34], [1.414, 2.241, 24.446], [8.438, 8.825, 19.862], [3.17, 3.537, 24.085], [1.446, 6.402, 20.741], [6.671, 3.544, 24.089], [1.13, 3.426, 20.097], [4.924, 9.936, 24.505], [2.944, 2.356, 20.398], [10.168, 7.537, 22.487], [3.171, 7.786, 20.262], [1.127, 6.38, 16.204], [3.455, 8.481, 15.016], [1.413, 10.066, 18.613], [4.886, 10.478, 18.797], [6.674, 10.264, 22.692], [8.427, 9.942, 24.503], [6.868, 2.273, 20.398], [3.174, 5.008, 22.693], [3.247, 9.154, 18.65], [6.753, 7.878, 20.447], [10.171, 10.263, 22.681], [3.322, 6.486, 18.713], [3.169, 2.287, 22.497], [6.075, 9.468, 17.472], [4.924, 0.878, 22.983], [10.174, 8.791, 24.071], [1.422, 0.875, 22.97], [10.163, 2.291, 22.491], [8.005, 1.461, 16.601], [1.749, 0.167, 16.513], [8.208, 5.896, 16.618], [8.422, 2.249, 24.454], [4.924, 6.126, 22.981], [10.25, 0.798, 18.738], [3.176, 8.789, 24.075], [6.684, 7.542, 22.496], [3.178, 7.535, 22.492], [3.176, 10.26, 22.684], [4.918, 4.688, 24.513], [6.833, 3.955, 15.2], [5.987, 0.391, 14.867], [1.424, 7.494, 24.44], [4.846, 1.387, 20.662], [2.812, 1.916, 16.707], [9.949, 7.082, 16.768], [8.434, 7.498, 24.453], [6.673, 5.015, 22.699], [1.313, 8.865, 20.287], [8.422, 0.882, 22.976], [1.423, 6.122, 22.974], [4.999, 5.329, 19.125], [4.917, 2.244, 24.459], [8.443, 1.069, 20.969], [4.929, 7.495, 24.451], [8.423, 4.692, 24.51], [10.173, 5.009, 22.689], [4.858, 6.48, 20.869], [6.679, 8.792, 24.081], [10.17, 3.538, 24.081], [1.425, 9.936, 24.496], [3.108, 1.607, 14.614], [6.318, 5.006, 12.25], [8.668, 3.162, 19.571], [5.127, 9.077, 20.292], [7.199, 7.043, 12.045], [6.542, 6.756, 18.879], [10.095, 6.154, 18.674], [3.596, 3.917, 19.38], [6.529, 0.158, 12.66], [10.444, 8.631, 18.071], [8.084, 5.122, 18.926], [2.227, 10.012, 14.365], [8.357, 10.224, 17.844], [1.657, 5.004, 18.662], [2.854, 6.258, 14.83], [6.134, 4.599, 17.53], [1.892, 3.527, 17.083], [6.114, 8.533, 13.278], [4.808, 1.75, 17.073], [5.58, 8.625, 15.4], [6.304, 4.146, 20.11]]}, "structure_after_r2SCAN": {"cell_angstrom": [10.5, 10.5, 30.0], "elements": "Si O Si O O O O O O Si O O O O Si Si O Si O Si O O O O Si O Si Si O O Si O O Si Si Si O O O Si O Si O O O Si Si Si Si O O O O O O O O O O O Si Si O O Si O O Si O O O O O O O Hf Hf O O Hf O O O Hf O O Hf O Hf O O Hf O Hf O O Hf Hf O O Hf O O Hf O O O O Hf Hf Hf O O O O O Hf O Hf O O O O O O O O Hf Hf O O O Hf Hf Hf O O O O O O Hf Hf O O O O O Gd O O O Th O Gd Gd Th Gd Gd O O O O Gd O", "tags": "000101000011010100011110011110011111011001010010000110010001110111100011112121111121212121212111112212112121222211122122222112111221221212221222111111111111111111111", "positions_angstrom": [[9.522, 5.212, 6.709], [1.116, 10.161, 7.92], [8.882, 2.516, 6.702], [5.209, 2.346, 13.409], [2.77, 6.05, 5.877], [8.268, 7.084, 10.176], [8.828, 3.955, 5.926], [6.67, 3.954, 9.275], [2.35, 8.626, 5.995], [1.227, 9.735, 6.33], [8.49, 9.862, 13.192], [1.922, 6.506, 12.756], [7.623, 1.512, 6.435], [2.868, 0.094, 9.665], [9.323, 7.994, 6.649], [3.351, 4.45, 9.455], [2.025, 3.406, 5.614], [4.542, 7.228, 9.16], [2.175, 1.933, 7.665], [6.458, 3.348, 12.711], [8.803, 1.3, 10.744], [0.997, 1.794, 9.975], [2.708, 2.391, 12.06], [5.944, 7.46, 8.341], [6.15, 8.318, 6.961], [7.086, 9.744, 10.656], [9.147, 8.52, 13.729], [9.622, 7.792, 9.764], [4.015, -0.186, 12.096], [8.635, 5.38, 8.077], [1.447, 2.0, 6.208], [0.287, 8.5, 13.263], [6.167, 2.311, 11.23], [6.55, 4.987, 15.625], [1.082, 7.632, 12.019], [1.478, 2.874, 11.114], [1.71, 0.561, 5.487], [4.23, 3.129, 9.695], [5.455, 6.088, 15.204], [3.375, 7.465, 6.445], [9.518, 6.581, 5.867], [9.084, 2.71, 11.505], [7.717, 8.217, 6.541], [4.258, 5.777, 9.828], [3.365, 7.484, 8.07], [2.111, 4.739, 6.591], [3.534, 2.587, 13.445], [8.258, 4.146, 9.052], [6.875, 0.624, 7.602], [3.033, 4.495, 7.886], [9.944, 7.774, 8.155], [9.011, 8.487, 15.404], [0.124, 2.917, 12.024], [5.924, 9.937, 7.054], [8.842, 2.826, 8.3], [9.689, 9.382, 10.198], [4.935, 7.755, 5.99], [0.576, 4.932, 7.089], [10.242, 9.147, 5.961], [0.332, 7.159, 10.682], [8.428, 10.371, 10.033], [5.77, 2.687, 9.705], [5.98, 1.523, 8.594], [2.056, 8.905, 11.606], [3.348, 9.58, 10.833], [8.889, 4.021, 10.543], [8.027, 2.757, 12.755], [1.67, 0.915, 8.817], [10.326, 1.927, 6.331], [8.086, 10.448, 8.447], [2.006, 4.231, 10.363], [4.342, 8.375, 10.301], [8.254, 6.075, 20.353], [8.616, 7.077, 13.269], [1.248, 4.36, 24.015], [6.143, 1.925, 15.658], [8.253, 5.804, 22.485], [3.332, 3.972, 14.165], [2.715, 0.797, 18.341], [10.029, 7.274, 19.769], [6.526, 0.595, 18.574], [1.264, 0.673, 20.426], [6.496, 1.969, 22.009], [10.014, 1.699, 19.888], [1.242, 1.916, 23.953], [8.248, 8.479, 19.379], [2.997, 3.212, 23.592], [1.264, 6.076, 20.265], [6.498, 3.219, 23.596], [0.962, 3.086, 19.647], [4.751, 9.61, 24.012], [2.745, 2.047, 19.945], [9.995, 7.212, 21.994], [3.009, 7.444, 19.787], [0.966, 6.128, 15.91], [3.373, 8.226, 14.847], [1.256, 9.7, 18.126], [4.704, 10.159, 18.492], [6.501, 9.939, 22.199], [8.254, 9.616, 24.01], [6.723, 1.95, 19.96], [3.001, 4.683, 22.2], [3.102, 8.816, 18.207], [6.581, 7.508, 19.928], [9.998, 9.938, 22.188], [3.178, 6.152, 18.213], [2.996, 1.962, 22.004], [5.982, 9.076, 17.299], [4.751, 0.553, 22.49], [10.001, 8.465, 23.578], [1.249, 0.55, 22.477], [9.99, 1.966, 21.998], [7.811, 1.461, 16.431], [1.597, -0.147, 16.135], [8.03, 5.582, 16.125], [8.249, 1.924, 23.961], [4.751, 5.801, 22.488], [10.128, 0.462, 18.292], [3.002, 8.464, 23.582], [6.511, 7.217, 22.003], [3.005, 7.21, 21.999], [3.003, 9.935, 22.191], [4.745, 4.362, 24.02], [6.721, 3.727, 14.58], [6.046, 0.123, 14.823], [1.251, 7.168, 23.947], [4.659, 1.033, 20.238], [2.612, 1.589, 16.408], [9.752, 6.795, 16.356], [8.261, 7.173, 23.96], [6.5, 4.689, 22.206], [1.166, 8.519, 19.826], [8.249, 0.557, 22.483], [1.25, 5.796, 22.481], [4.81, 4.966, 18.627], [4.744, 1.919, 23.966], [8.29, 0.71, 20.486], [4.756, 7.169, 23.958], [8.25, 4.367, 24.017], [10.0, 4.683, 22.196], [4.674, 6.079, 20.367], [6.506, 8.466, 23.588], [9.996, 3.213, 23.588], [1.252, 9.61, 24.002], [3.011, 1.361, 14.401], [6.186, 4.824, 12.212], [8.497, 2.822, 19.201], [4.915, 8.691, 19.927], [6.984, 6.835, 11.874], [6.331, 6.36, 18.364], [9.883, 5.863, 18.21], [3.421, 3.548, 18.849], [6.361, 0.002, 12.56], [10.281, 8.298, 17.668], [7.92, 4.746, 18.438], [2.295, 9.771, 13.888], [8.175, 10.007, 17.43], [1.445, 4.695, 18.171], [2.787, 6.008, 14.636], [5.978, 4.118, 16.924], [1.61, 3.171, 16.631], [5.966, 8.377, 13.078], [4.612, 1.412, 16.81], [5.492, 8.322, 15.22], [6.113, 3.781, 19.579]]}, "run_times": ["melt and quench of 2 cells with the learned potential PET-MAD, 64 runs (165 atoms): 2,091 to 6,829 s each on 4 vCPUs (AMD EPYC, Intel Xeon).", "r²SCAN relaxation in VASP, 128 runs (165 atoms): 1,042 to 4,880 s each on 16 vCPUs (AMD EPYC, Intel Xeon).", "HSE06 single point in VASP, 4 runs (165 atoms): 1,781 to 2,546 s each on 16 vCPUs (AMD EPYC)."]}